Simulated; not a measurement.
{"formula": "Cu2BeGeTe4", "space_group": "I-4", "property": "second-order optical susceptibility", "method": {"name": "r²SCAN perturbation theory to third order, for the electrons at low frequency with the ions held, on the structure from r²SCAN+rVV10", "program": "The DFT code, with our own scripts for the figures over directions", "known_error": "The error of these figures isn't known, since our tests against measurement counted no such run."}, "notes": ["The response has local fields but no excitons, and keeps r²SCAN's own gap, which is about 0.2 eV on its k-mesh, though a mesh can miss the band edges.", "Copper's filled 3d levels lie too high in r²SCAN, which often makes the gap far too narrow, so the electrons' response may be several times too large.", "The remaining notes are on the crystal's structure and ground state.", "r²SCAN+rVV10 puts Cu's and Ag's filled d levels too high, so such a compound's gap is typically 0.6 to 1.1 eV too narrow, and can close.", "With spin–orbit coupling a gap in r²SCAN+rVV10 is usually too narrow, so it needn't be nearer the real one than the gap without."], "caution": "Some of these results are doubtful; see the notes after them.", "values": {"powder_d_pm_per_V": null, "largest_d_with_pump_and_harmonic_polarised_alike_pm_per_V": null}, "structure": {"cell": {"a": 5.898, "c": 11.605}, "sites": [["Cu", "2a", 0, 0, 0], ["Cu", "2c", 0, 0.5, 0.25], ["Be", "2b", 0, 0, 0.5], ["Ge", "2d", 0, 0.5, 0.75], ["Te", "8g", 0.2371, 0.2484, 0.3821]], "relaxed_in": "r²SCAN+rVV10", "starting_structure": "a calculated one, made by putting other elements into a structure from the Materials Project or the Crystallography Open Database and relaxing it with the learned potential PET-OMat"}, "ground_state": {"method": "r²SCAN+rVV10", "program": "dft", "energy_above_hull_meV_per_atom": 10, "magnetic_order": "none"}, "notes_on_the_results": {"notes": ["This run failed a check, so its figures are only in these notes, as calculated, and aren't given as values. In r²SCAN+rVV10 the gap is only 0.18 eV, under our limit of 0.3 eV, below which a response of third order may be far off. In r²SCAN+rVV10 the least direct gap is only 0.49 eV, under our limit of 0.7 eV, below which a response of third order depends strongly on the gap, and may not be converged.", "d = χ⁽²⁾/2 in pm/V, with x, y and z along a, b and c: d₁₄ = −547, d₃₁ = +76.6, and symmetry gives the rest.", "Kurtz and Perry's root mean square over orientations, as for a powder, is 467 pm/V. With the pump and its harmonic polarised alike, d reaches 638 pm/V, at θ = 55° from z and φ = −41° from x.", "The electrons' refractive index at low frequency is 3.731 for light polarised across c and 3.772 along it. Miller's ratio, the powder's d over the cube of the mean susceptibility of 13.0, is 0.211 pm/V. The run bounds its own numerical error at 1.35 pm/V in an entry of d.", "Spin–orbit coupling, which this response leaves out, closes the crystal's calculated gap, and if it closes the real one these values don't hold."]}, "run_times": {"this_property": ["r²SCAN DFPT Raman tensors and χ⁽²⁾ with their ground state (8 atoms, 4×4×4 k-mesh, 9×9×9 k-mesh for the density and further k-points of its own for the field's response): 32 min on 16 vCPUs (AMD EPYC)."]}}